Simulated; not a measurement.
{"formula": "SbF5", "space_group": "C2/c", "property": "Seebeck coefficient against doping and temperature", "of": {"carriers": "holes"}, "method": {"name": "Boltzmann equation at a constant relaxation time, on HSE06's bands with spin–orbit coupling, as our own script fitted them to its levels and r²SCAN's", "program": "The DFT code and BoltzTraP2 26.3.1", "known_error": "In our only tests with gaps over 1 eV in r²SCAN, on three oxides and TiCoSb, whose gaps reach 2.2 eV, it fell short of all 14 measured coefficients, typically by a third."}, "notes": ["BoltzTraP2 interpolated the bands from 124 k-points that symmetry leaves distinct, and misses further points near the edges by about 1 meV.", "Each mass is that of one parabolic band with as many holes and the same conductivity or Seebeck coefficient.", "The values without an axis are for grains of all orientations side by side. In so low a symmetry the axes are the conductivity's principal ones, which are found anew at each doping and temperature.", "While one sign of carrier conducts, the coefficient depends on how the relaxation time changes with energy, and not on its length. The second set of values has scattering in proportion to the density of states, which in doped crystals missed measurements by more, nearly always falling short, and sometimes had the wrong sign.", "Doping only moves the Fermi level in the static crystal's bands, which is crude at 10²¹ per cm³. Phonon drag and polarons are left out, and whether the crystal can be so doped or so heated isn't calculated.", "The remaining notes are on the crystal's structure and ground state.", "The gap of a halide in r²SCAN+rVV10 is typically 25 to 35% too narrow, by our tests."], "caution": "Some of these results are doubtful; see the notes after them.", "values": {"net_doping_per_cm3": [1e+18, 1e+19, 1e+20, 1e+21], "seebeck_coefficient_microvolt_per_K": {"300 K": [830, 631, 433, 234], "600 K": [864, 665, 467, 266], "900 K": [879, 681, 482, 282]}, "seebeck_coefficient_with_scattering_by_density_of_states_microvolt_per_K": {"300 K": [824, 625, 427, 234], "600 K": [869, 671, 472, 273], "900 K": [886, 687, 489, 289]}, "seebeck_coefficient_by_axis_microvolt_per_K": {"best conducting": {"300 K": [819, 620, 445, 247], "600 K": [873, 675, 476, 276], "900 K": [885, 687, 488, 288]}, "second": {"300 K": [842, 643, 422, 222], "600 K": [856, 658, 459, 259], "900 K": [875, 676, 478, 278]}, "third": {"300 K": [828, 629, 430, 229], "600 K": [856, 658, 459, 259], "900 K": [874, 676, 478, 277]}}, "conductivity_over_relaxation_time_1e18_per_ohm_m_s": {"300 K": [0.0017, 0.017, 0.17, 1.6], "600 K": [0.0012, 0.012, 0.12, 1.2], "900 K": [0.00096, 0.0096, 0.096, 0.93]}, "conductivity_over_relaxation_time_by_axis_1e18_per_ohm_m_s": {"best conducting": {"300 K": [0.002, 0.02, 0.2, 2.0], "600 K": [0.0016, 0.016, 0.16, 1.6], "900 K": [0.0013, 0.013, 0.13, 1.3]}, "second": {"300 K": [0.002, 0.02, 0.2, 1.9], "600 K": [0.0014, 0.014, 0.13, 1.3], "900 K": [0.001, 0.01, 0.1, 0.99]}, "third": {"300 K": [0.0011, 0.011, 0.11, 1.0], "600 K": [0.00074, 0.0074, 0.074, 0.71], "900 K": [0.00056, 0.0056, 0.056, 0.54]}}, "fermi_level_below_the_valence_band_top_eV": {"300 K": [-0.2, -0.14, -0.08, -0.02], "600 K": [-0.44, -0.32, -0.2, -0.08], "900 K": [-0.69, -0.51, -0.33, -0.15]}, "conductivity_mass_in_electron_masses": {"300 K": [17, 17, 17, 17], "600 K": [23, 23, 23, 24], "900 K": [29, 29, 29, 30]}, "seebeck_mass_in_electron_masses": {"300 K": [14, 14, 13, 13], "600 K": [8.8, 8.8, 8.7, 8.4], "900 K": [6.6, 6.6, 6.6, 6.3]}, "highest_power_factor_over_relaxation_time_1e10_W_per_m_K2_s": {"300 K": 8.8, "600 K": 8.5, "900 K": 7.4}, "doping_at_that_power_factor_per_cm3": {"300 K": 1e+21, "600 K": 1e+21, "900 K": 1e+21}, "seebeck_coefficient_at_that_power_factor_microvolt_per_K": {"300 K": 234, "600 K": 266, "900 K": 282}, "gap_of_these_bands_eV": 6.31}, "structure": {"cell": {"a": 9.496, "b": 4.891, "c": 7.557, "beta": 113.87}, "sites": [["Sb", "4a", 0, 0, 0], ["F", "4e", 0, 0.1543, 0.25], ["F", "8f", 0.0925, 0.314, 0.959], ["F", "8f", 0.1924, 0.1523, 0.6382]], "relaxed_in": "r²SCAN+rVV10", "starting_structure": "a calculated one from the Alexandria database"}, "ground_state": {"method": "r²SCAN+rVV10", "program": "dft", "energy_above_hull_meV_per_atom": 0, "magnetic_order": "none"}, "notes_on_the_results": {"notes": ["The holes are so heavy that they may hop rather than move in bands, which the calculation assumes.", "The bands are r²SCAN's, corrected by a fit to HSE06's own levels at 43 k-points. Near the edges the fit misses a point that is left out of it by about 4 meV, on average.", "The bands have a gap of 6.31 eV, against a gap of 4.82 eV in r²SCAN with spin–orbit coupling.", "Within 0.3 eV of their top, the valence bands have maxima at the zone-boundary point k = (0.5, 0.5, 0) (2 valleys) and at a point near k = (0, 0.44, 0.5) (2 valleys, 0.08 eV lower). Here k is in the reciprocal axes of the conventional cell. Valleys with a barrier of under 15 meV between them count as one.", "The highest power factor is sought among the dopings of 10¹⁷ to 10²¹ per cm³ that give the coefficient the carriers' own sign, and leave the Fermi level within 0.5 eV of the gap. At 300, 600 and 900 K it is still rising at one of those limits.", "The remaining notes are on the crystal's structure and ground state.", "The crystal's relaxation moved far from the starting structure."]}, "run_times": {"this_property": ["r²SCAN single point, 2 runs (12 atoms): 6 s (60 k-points) and 12 s (240 k-points) on 4 vCPUs (AMD EPYC).", "r²SCAN single point with band energies (12 atoms, 60 k-points, bands at 134 k-points): 7 s on 16 vCPUs (AMD EPYC).", "r²SCAN single point with band energies (12 atoms, 60 k-points, bands at 30 k-points): 8 s on 4 vCPUs (AMD EPYC).", "r²SCAN+SOC single point with band energies, 5 runs (12 atoms, 60 k-points): from 7 s (bands at 4 k-points) to 18 s (bands at 86 k-points) on 16 vCPUs (AMD EPYC), summing to 57 s.", "Gaussian-process model of a hybrid's correction to the bands, 3 runs: 1 to 2 s each on 4 vCPUs (AMD EPYC), summing to 5 s.", "HSE06+SOC single point with band energies, 2 runs (12 atoms, 30 k-points, light settings): 43 s (bands at 13 k-points) and 46 s (bands at 18 k-points) on 16 vCPUs (AMD EPYC).", "BoltzTraP2, band interpolation and Boltzmann transport (12 atoms, 17 bands, 124 irreducible k-points): 8 s on 4 vCPUs (AMD EPYC).", "BoltzTraP2, band interpolation and search for valleys (12 atoms, 17 bands, 124 irreducible k-points): 3 s on 4 vCPUs (AMD EPYC).", "Together these used 44 vCPU-minutes."]}}